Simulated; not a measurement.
{"formula": "FeH", "space_group": "P6_3/mmc", "property": "magnetic moments under pressure", "method": {"name": "r²SCAN, from cells of slightly less and more volume with the shape and atoms relaxed, at 0 K", "program": "dft", "known_error": "In our tests of r²SCAN on three strongly magnetic metals, the net moment's fall with pressure was within 12% of the measured one in two of them, but three times too small in YFe₂, and in 29 crystals whose d ln m/d ln V was 1 or more, another meta-GGA found no magnetic order in half, and typically differed by a factor of two in the rest."}, "notes": ["The remaining notes are on the crystal's structure and ground state.", "r²SCAN can give a metal moments that are too large, or that the real one lacks, and can choose the wrong order.", "r²SCAN puts the magnetic metals Cr, Fe and Co too low in energy beside many of their compounds, so this crystal's energy above the hull may be too high."], "caution": "Some of these results are doubtful; see the notes after them.", "values": {"log_moment_slope_with_log_volume": null, "hydrostatic_bulk_modulus_GPa": 149}, "measured": ["Measured on FeH (γ, Fm-3m): bulk modulus 99 GPa (300 K, third-order Birch-Murnaghan fit to 12-54 GPa decompression data, extrapolated to zero pressure, XRD compression).", "Measured on FeH (phase not stated): bulk modulus 121 GPa (298 K, DAC XRD compression)."], "structure": {"cell": {"a": 2.632, "c": 9.127}, "sites": [["Fe", "2a", 0, 0, 0], ["Fe", "2c", "1/3", "2/3", 0.25], ["H", "4f", "1/3", "2/3", 0.6221]], "relaxed_in": "r²SCAN", "starting_structure": "a calculated one from the Open Quantum Materials Database"}, "ground_state": {"method": "r²SCAN", "program": "dft", "energy_above_hull_meV_per_atom": 71, "magnetic_order": "ferromagnetic"}, "notes_on_the_results": {"notes": ["With 2% less and more volume (steps of 0.02 in ln V), and the shape and atoms relaxed, in the same magnetic order, the pressure changes by +2.61 and −3.34 GPa, which is a bulk modulus of 149 GPa. Each 1% of volume changes a by 0.26% and c by 0.49%.", "The integral of the spin density's size, which is 1.42 μB per atom, changes by −1.96% when squeezed and by +1.05% when stretched. Those make no single slope, as where the spin state changes. The squeezed side alone gives a d ln m/d ln V of 0.98 and the stretched side 0.52, and neither counts as a result.", "In this method a strain lowers the structure's energy, so it is mechanically unstable, and these results are for it with its symmetry kept.", "The remaining notes are on the crystal's structure and ground state.", "Another structure of this formula, one from the Materials Project in space group Fm-3m, lies 11 meV per atom below the crystal."]}, "run_times": {"this_property": ["r²SCAN relaxation in a fixed cell, 7 runs (8 atoms, 2,166 k-points, spin-polarised): from 8 s (1 step) to 11 s (3 steps) on 16 vCPUs (AMD EPYC), summing to 68 s."]}}